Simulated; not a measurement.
{"formula": "Cs4PoSe", "space_group": "P4/mmm", "property": "refractive index and optical absorption", "method": {"name": "r²SCAN with spin–orbit coupling, by independent particles, with the shift that would give HSE06's gap without the coupling, and without excitons, local fields or phonons", "program": "dft", "known_error": "In our tests it missed 15 measured gaps of compounds of Tl, Pb or Bi by 0.4 eV on average, mostly too low, and eight refractive indices were 4% too high."}, "notes": ["Each transition is smeared by 0.1 eV, which limits how well an onset is placed.", "The remaining notes are on the crystal's structure and ground state.", "Nearly all the compounds of Po from which the hull is built are copies of like elements' compounds, so a missing competing phase is likelier than usual.", "Without spin–orbit coupling, the gap in r²SCAN+rVV10 of a compound of Pb, Bi or Po can be far wider than the real one, as it is in PbTe and Bi₂Te₃.", "With spin–orbit coupling a gap in r²SCAN+rVV10 is usually too narrow, so it needn't be nearer the real one than the gap without."], "caution": "Some of these results are doubtful; see the notes after them.", "structure": {"cell": {"a": 6.107, "c": 8.79}, "sites": [["Cs", "4i", 0, 0.5, 0.2679], ["Po", "1a", 0, 0, 0], ["Se", "1d", 0.5, 0.5, 0.5]], "relaxed_in": "r²SCAN+rVV10", "starting_structure": "a guess, made by putting other elements into another crystal's structure, with its cell estimated from like compounds, by learned potentials and a fit to DFT's volumes"}, "values": {"refractive_index_at_long_wavelengths": 1.97, "electronic_permittivity": 3.87, "refractive_index_at_589_nm": 2.18, "refractive_index_at_589_nm_by_polarisation": {"across c": 2.16, "along c": 2.22}, "birefringence_at_long_wavelengths": 0.015, "birefringence_at_589_nm": 0.057, "abbe_number": null, "onset_of_direct_absorption_at_1_per_μm_eV": 2.24, "onset_above_band_gap_eV": 0.34, "onset_of_direct_absorption_at_10_per_μm_eV": 2.81, "direct_absorption_at_589_nm_per_μm": 0.56, "efficiency_of_an_ideal_solar_cell_0.5_μm_thick_by_direct_absorption_percent": 17.1}, "ground_state": {"method": "r²SCAN+rVV10", "program": "dft", "energy_above_hull_meV_per_atom": 32, "magnetic_order": "none"}, "notes_on_the_results": {"notes": ["Every transition is moved up by 0.38 eV, which without the coupling would make the least direct gap 2.32 eV, as in HSE06. The coupling narrows r²SCAN's least direct gap by 0.42 eV, to 1.53 eV, which the shift makes 1.90 eV. It narrows r²SCAN's band gap by 0.42 eV, and the same change turns the 2.32 eV in HSE06 into 1.90 eV.", "Direct absorption that is under 1 per μm, but can still matter in a thick piece, begins at the least direct gap of 1.90 eV.", "The polarisations' onsets lie close together: their spread, from where one reaches 1 per μm to where all do, is 0.06 eV.", "Up to 9 eV, the mean ε₂, smoothed by 0.1 eV, has peaks of 2.8 at 3.0 eV, 4.2 at 4.8 eV and 3.8 at 6.4 eV.", "Light of 589 nm lies above the direct gap, so the index there is the real part of a complex one, which we haven't tested and which can change fast with the wavelength. The mean index rises by 0.2154 from 656 to 486 nm, for an Abbe number of 5.5, which doesn't count, since the crystal absorbs at or near those wavelengths.", "Sunlight (AM1.5G) offers 16.9 mA/cm² above the band gap of 1.90 eV, of which a film 500 nm thick on a mirror, with no reflection at its front, absorbs 11.7. With only the radiative loss of a perfect absorber with that gap, a film's efficiency would be 17.1%.", "Without the coupling, by the same functional and shift, absorption would reach 1 per μm at 2.82 eV, which is 0.50 eV above its band gap of 2.32 eV; the index at 589 nm would be 2.08; a film's efficiency would be 7.6%."]}, "run_times": {"this_property": ["r²SCAN single point, 2 runs (6 atoms): 8 s (36 k-points) and 12 s (108 k-points) on 4 vCPUs (Intel Xeon).", "r²SCAN single point with band energies, 2 runs (6 atoms, 36 k-points): 12 s (bands at 17 k-points) and 20 s (bands at 42 k-points) on 4 vCPUs (Intel Xeon).", "HSE06 single point with band energies (6 atoms, 32 k-points, bands at 2 k-points): 22 s on 16 vCPUs (AMD EPYC).", "r²SCAN+SOC single point with band energies (6 atoms, 36 k-points, with a search for the band edges over many further k-points): 48 s on 16 vCPUs (AMD EPYC).", "r²SCAN+SOC single point with independent-particle optics (6 atoms, 64 k-points, 4,096-point k-mesh for the optics, 106 empty bands): 47 min on 16 vCPUs (Intel Xeon).", "r²SCAN single point with independent-particle optics (6 atoms, 64 k-points, 4,096-point k-mesh for the optics, 53 empty bands): 2.8 min on 16 vCPUs (Intel Xeon).", "r²SCAN single point with independent-particle optics (6 atoms, 64 k-points, 53 empty bands, k·p interpolation between the k-points): 2.7 min on 4 vCPUs (Intel Xeon).", "Together these used 14 vCPU-hours."]}}